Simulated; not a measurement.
{"formula": "C17H15BrO3", "space_group": "P-1", "property": "effective masses", "method": {"name": "r²SCAN+rVV10 without spin–orbit coupling or phonons, as the bare bands' conductivity masses, averaged over each edge's carriers at 300 K", "program": "The DFT code and BoltzTraP2 26.3.1"}, "notes": ["A carrier's mass is the harmonic mean over directions.", "The distance to the next band is the least at one k-point, among the states within 0.1 eV of the edge.", "A density-of-states mass gives the effective density of states at 300 K, and can lie under the conductivity mass where a band isn't parabolic.", "Values are capped at 50 mₑ. A heavier mass is only rough, and the interpolation's noise can make it far too light.", "Coordinates of k are in the reciprocal axes of the conventional cell."], "caution": "The crystal's structure or ground state is in some doubt; see the notes after the results.", "structure": {"cell": {"a": 7.678, "b": 9.597, "c": 9.907, "alpha": 73.7, "beta": 80.09, "gamma": 87.11}, "sites": [["C", "2i", 0.0232, 0.4324, 0.2157], ["C", "2i", 0.0229, 0.8538, 0.9107], ["C", "2i", 0.0511, 0.9351, 0.7679], ["C", "2i", 0.0971, 0.028, 0.2999], ["C", "2i", 0.145, 0.1902, 0.0164], ["C", "2i", 0.1597, 0.4951, 0.596], ["C", "2i", 0.1919, 0.2328, 0.6202], ["C", "2i", 0.1978, 0.6389, 0.5186], ["C", "2i", 0.2376, 0.3807, 0.5427], ["C", "2i", 0.2325, 0.9666, 0.6802], ["C", "2i", 0.2656, 0.0747, 0.2299], ["C", "2i", 0.289, 0.1555, 0.0878], ["C", "2i", 0.2826, 0.1135, 0.5997], ["C", "2i", 0.312, 0.6693, 0.3898], ["C", "2i", 0.3558, 0.4142, 0.4128], ["C", "2i", 0.3919, 0.5571, 0.3365], ["C", "2i", 0.4181, 0.5174, 0.8438], ["H", "2i", 0.079, 0.6333, 0.8006], ["H", "2i", 0.0777, 0.9639, 0.4105], ["H", "2i", 0.075, 0.2182, 0.702], ["H", "2i", 0.1103, 0.3628, 0.2827], ["H", "2i", 0.1, 0.4887, 0.1135], ["H", "2i", 0.1407, 0.727, 0.5597], ["H", "2i", 0.163, 0.2527, 0.9055], ["H", "2i", 0.342, 0.7805, 0.3285], ["H", "2i", 0.3274, 0.467, 0.9406], ["H", "2i", 0.3781, 0.0493, 0.2856], ["H", "2i", 0.3467, 0.5911, 0.7666], ["H", "2i", 0.4057, 0.1222, 0.5247], ["H", "2i", 0.4195, 0.1914, 0.0309], ["H", "2i", 0.4154, 0.3259, 0.373], ["H", "2i", 0.4825, 0.4198, 0.1315], ["O", "2i", 0.0531, 0.4559, 0.724], ["O", "2i", 0.3334, 0.8634, 0.6741], ["O", "2i", 0.5023, 0.5982, 0.2089], ["Br", "2i", 0.2144, 0.7988, 0.0139]], "relaxed_in": "r²SCAN+rVV10", "starting_structure": "a measured one from the Crystallography Open Database"}, "values": {"electron_mass_mₑ": 25, "electron_masses_by_direction_mₑ": {"at 5° from [110]": 19, "at 13° from [10−1]": 24, "at 19° from [1−11]": 41}, "electron_density_of_states_mass_mₑ": 14, "effective_density_of_conduction_states_at_300_K_per_cm3": 1.3e+21, "conduction_bottom_at": "zone-boundary point k = (0.5, 0.5, 0.5)", "distance_to_the_next_conduction_band_eV": 0.0, "hole_mass_mₑ": 9.8, "hole_masses_by_direction_mₑ": {"along a": 3.6, "at 6° from b": 40, "at 4° from the normal to the ab plane": "over 50"}, "hole_density_of_states_mass_mₑ": 8.2, "effective_density_of_valence_states_at_300_K_per_cm3": 5.9e+20, "valence_top_at": "zone-boundary point k = (0.5, 0, 0)", "distance_to_the_next_valence_band_eV": 0.19}, "ground_state": {"method": "r²SCAN+rVV10", "program": "dft", "energy_above_hull_meV_per_atom": 243, "magnetic_order": "none"}, "notes_on_the_results": {"notes": ["Holes, whose edge lies at the zone-boundary point k = (0.5, 0, 0): 3.60 mₑ along a, 40.2 at 6° from b and 280 at 4° from the normal to the ab plane, with a harmonic mean of 9.80. Their density-of-states mass, with all bands and valleys, is 8.19 mₑ. At the edge's own wavevector, the next band lies 0.35 eV lower. Among the states within 0.1 eV of the edge, that vertical distance falls to about 0.19 eV.", "The remaining notes are on the crystal's structure and ground state.", "In our tests on crystals of molecules, so narrow a gap in r²SCAN+rVV10 was typically 25 to 40% narrower than HSE06's, which may itself be too narrow."], "on_the_method": {"known_error": "We have no test on crystals of molecules or on bands as narrow as its electrons' and holes', whose masses depend strongly on the functional, and whose real carriers often hop as small polarons."}}, "run_times": {"this_property": ["r²SCAN+rVV10 single point with band energies, 4 runs (72 atoms, 18 k-points): from 28 s (bands at 50 k-points) to 1.8 min (bands at 320 k-points) on 16 vCPUs (Intel Xeon), summing to 5.0 min.", "BoltzTraP2, band interpolation and Boltzmann transport (72 atoms, 4 bands, 310 irreducible k-points): 2 s on 4 vCPUs (AMD EPYC).", "Together these used 80 vCPU-minutes."]}}